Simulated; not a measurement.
{"formula": "La3Cu2CoO9", "space_group": "P-3m1", "property": "magnetic ground state among collinear orders", "method": {"name": "r²SCAN+U (U = 2.3 eV on Co)", "program": "dft", "known_error": "On oxides and halides with a U in our tests, it told rightly whether a magnet has a net moment or is an antiferromagnet in 158 of 184, missed measured ordered moments by 0.3 μB on average, and gave an order to 10 of 11 that really have none. Its competing phases and elements may have used any of our builds. Put on one zero, their energies agreed within 0.13 meV per atom in nine of ten, but about one magnetic run in fifty ended in another state."}, "notes": ["The moments are spins alone, and a site's is that within a sphere whose radius is about 0.4 of its atom's shortest bond.", "A label such as O1 counts that element's sites, in the structure's order.", "r²SCAN binds monovalent Cu in oxides too weakly against divalent Cu and the metal, by about 0.1 eV for each Cu atom in our test against measurement. So it makes Cu₂O unstable against CuO and Cu, though the real one is stable."], "caution": "Some of these results are doubtful; see the notes after them.", "structure": {"cell": {"a": 5.43, "c": 6.659}, "sites": [["La", "1a", 0, 0, 0], ["La", "2d", "1/3", "2/3", 0.3325], ["Cu", "2d", "1/3", "2/3", 0.8335], ["Co", "1b", 0, 0, 0.5], ["O", "3e", 0.5, 0, 0], ["O", "6i", 0.1637, 0.8363, 0.6643]], "relaxed_in": "r²SCAN+U (U = 2.3 eV on Co)", "starting_structure": "a calculated one from the Alexandria database"}, "values": {"magnetic_order": "antiferromagnetic", "kind_of_order_is_decided_in_this_method": true, "net_moment_μB_per_formula_unit": 0.0, "site_moments_μB": {"Cu": [0.57, -0.57], "Co": [1.53, -1.53], "O1": [0.09, -0.09, 0.0], "O2": [0.07, -0.07, 0.02, -0.02]}, "list_of_orders": [{"order": "spins opposed in all of the Cu–Cu pairs at 3.83 Å, all of the Co–Cu pairs at 3.84 Å and none of the Co–Co pairs at 5.43 Å", "energy_meV_per_magnetic_atom": -4.6}, {"order": "parallel spins on Co with Cu opposed (0.4 μB on Cu)", "energy_meV_per_magnetic_atom": -3.3}, {"order": "parallel spins (0.1 μB on Cu)", "energy_meV_per_magnetic_atom": 0}, {"order": "the ground state's order (spins opposed in 2/3 of the Cu–Cu pairs at 3.83 Å, 1/3 of the Co–Cu pairs at 3.84 Å and 2/3 of the Co–Co pairs at 5.43 Å)", "energy_meV_per_magnetic_atom": 2.9}]}, "ground_state": {"method": "r²SCAN+U", "program": "dft", "energy_above_hull_meV_per_atom": 41}, "notes_on_the_results": {"notes": ["By their coarse meshes of k-points, the list's energies can be several meV off.", "Spins are opposed in 2/3 of the Cu–Cu pairs at 3.84 Å and in 1/3 of the Co–Cu pairs at 3.84 Å. The spins form (100) layers 1.6 Å apart, three up and three down. The pairs that O bridges at over 140° are Cu–O–Cu at 3.84 Å (180°), 2/3 opposed; and Co–O–Cu at 3.84 Å (180°), 1/3 opposed.", "This is the lowest state found from 19 collinear starts. The list's distances and energies, per Cu or Co atom, are from rougher runs with fewer k-points, on the structure relaxed from parallel spins. With the two compared states relaxed and with the full k-points, this state lies 7.9 meV per Cu or Co atom below the state whose large Co spins are parallel. The order that is lowest in the list ends 0.9 meV per Cu or Co atom above this one. The list leaves out further states, from +4.1 up.", "In its magnetic order, a distortion strains the crystal by up to 0.7% and shifts atoms by up to 0.01 Å, which is averaged out in the structure that is given. Before that averaging, Cu has 6 O at 1.91 to 1.96 Å.", "The electrons with a U may settle in several states, and this is the lowest that a search found in this cell. A run that starts from free atoms' orbitals, with high parallel spins, ends instead in another metallic state with moments of 2.5 μB. That lies 18 meV per atom above the lowest state that a search of the orbitals finds, with both on a starting guess that a learned potential had relaxed and DFT hadn't.", "The crystal comes out as a metal with its U, which suits insulators: a U favours moments, and an order of charges or orbitals that would open a gap can be missed."]}}